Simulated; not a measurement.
{"formula": "YNiSb", "space_group": "P6_3/mmc", "property": "orbital make-up of the electronic states", "method": {"name": "r²SCAN, with Löwdin's projections of the states", "program": "our DFT code", "known_error": "In our tests on 61 crystals, our DFT code and VASP agreed within 0.05 eV on a centre and 1 point on a share nine times in ten, but another choice of orbitals often changes a share by 10 to 60% of itself, and typically moves a centre by 0.1 eV, or by 0.3 for an early metal's d and 0.7 for a metal's p."}, "notes": ["Our DFT code projects the states on free atoms' orbitals, made orthogonal by Löwdin's method, and our own script averages over energy, so counts and shares are approximate.", "A shell's centre is the mean energy of the middle 80% of its filled states, over all its element's atoms, and its marks are the means around their 10% and 90% points. Its count includes its share of the bonds, so a formally empty shell has one too.", "Energies are from the Fermi level, and states are counted down to −12 eV, or −17 for Y 4d, Sb 5s and Sb 5p. A shell may have gaps between its marks, so its centre is a mean and needn't be a level. Weight in a distant band can pull a mark far out, and the centre too.", "Densities of states are of both spins, and are converged to about 5%, except beside narrow peaks and in dips. Those at the Fermi level are averaged over about 0.1 eV, so beside a steep edge they take in its tail.", "The rest of the states lies in shells that aren't named, such as most elements' outer s, or in no orbital, as between the atoms. Most metals' empty p shells aren't projected on, so their neighbours' counts and shares take in part of that weight.", "The d shell of Y is wide enough to take in part of the neighbours' states, so its weight in the filled states and at the Fermi level can be too high.", "These states are calculated without spin–orbit coupling, which would split Sb 5p."], "values": {"filled_shells": {"Y 4d": {"electrons_per_atom": 2.1, "centre_eV": -2.68, "lower_mark_eV": null, "upper_mark_eV": -0.6}, "Ni 3d": {"electrons_per_atom": 9.0, "centre_eV": -1.71, "lower_mark_eV": -3.2, "upper_mark_eV": -0.9}, "Sb 5s": {"electrons_per_atom": 1.5, "centre_eV": -10.3, "lower_mark_eV": -10.9, "upper_mark_eV": -8.3}, "Sb 5p": {"electrons_per_atom": 3.9, "centre_eV": -3.59, "lower_mark_eV": -5.3, "upper_mark_eV": -1.0}}, "states_at_the_fermi_level_per_eV_per_atom": 0.42, "mean_states_per_eV_per_atom_in_ranges_from_the_fermi_level": {"−1.5 to 0 eV": 0.94, "−0.3 to 0 eV": 0.24, "0 to 0.3 eV": 0.53, "0 to 1.5 eV": 0.43}, "shares_at_the_fermi_level_percent": {"Y 4d": 59, "Ni 3d": 16, "Sb 5p": 9, "the rest": 16}, "states_at_the_fermi_level_per_eV_per_atom_of_its_element": {"Y 4d": 0.75, "Ni 3d": 0.2, "Sb 5s": 0.002, "Sb 5p": 0.11}}, "structure": {"cell": {"a": 4.293, "c": 7.922}, "sites": [["Y", "2a", 0, 0, 0], ["Ni", "2c", "1/3", "2/3", 0.25], ["Sb", "2d", "1/3", "2/3", 0.75]], "relaxed_in": "r²SCAN", "starting_structure": "a calculated one from the Open Quantum Materials Database"}, "ground_state": {"method": "r²SCAN", "program": "our DFT code", "energy_above_hull_meV_per_atom": 91, "magnetic_order": "none"}, "notes_on_the_results": {"notes": ["Part of Y 4d lies far down, among the s bands, which pull its lower mark down to −7.7 eV, so that isn't given as a value.", "Within 1.5 eV of the Fermi level the density of states, per eV and atom and averaged over about 0.1 eV, is highest (3.07) at the lower end of that range. Within 1.5 eV of the Fermi level it is lowest (0.16) at +1.40 eV.", "The remaining notes are on the crystal's structure and ground state.", "The crystal lies 91 meV per atom above another structure of this formula, a measured one (COD 1523479) in space group F-43m."]}, "run_times": {"this_property": ["Our DFT code, r²SCAN single point with density of states (6 atoms, 500 k-points, 2,916-point k-mesh for the density of states): 55 s on 4 vCPUs (Intel Xeon)."]}}